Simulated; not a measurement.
{"formula": "La2ZrS5", "space_group": "Pnma", "property": "an insulator's gap by GW with its levels iterated, and r²SCAN's screening held", "method": {"name": "evGW₀, starting from the crystal as relaxed in r²SCAN", "program": "VASP 6.6.1; our DFT code", "as_run": ["evGW₀, by VASP on top of our DFT code's G₀W₀, on the structure that r²SCAN relaxed in our DFT code, without spin–orbit coupling or phonons. The levels in G are iterated, while the orbitals and the screening stay r²SCAN's. G₀W₀'s gap includes the effect of the self-energy's off-diagonal terms."], "by_quantity": ["band gap, least direct gap: evGW₀"], "in_general": "The quasiparticle levels are put back into the Green's function until they reproduce themselves, while the orbitals and the screening stay r²SCAN's. That suits s and p semiconductors, and fails where r²SCAN's bands are poor. Spin–orbit coupling and phonons are left out. On nine simple solids it missed measured gaps, with phonons' effect removed, by 0.1 eV on average and 0.4 at worst. Those tests extrapolated the basis, where this calculation takes our DFT code's correction for it, and their errors needn't hold where compact d or f levels form a band edge. None of these tests had the self-energy's off-diagonal terms. Our DFT code calculates the first step and VASP the further cycles. Our own scripts extrapolate the first step in k-points, apply our DFT code's correction for the incomplete basis and the effect of its off-diagonal terms, add the cycles' change, and interpolate onto denser bands."}, "caution": "Some of these results are doubtful; see the notes after them.", "structure": {"cell": {"a": 11.599, "b": 8.224, "c": 7.445}, "sites": [["La", "8d", 0.1724, 0.0013, 0.0529], ["Zr", "4c", 0.0093, 0.25, 0.5729], ["S", "4c", 0.0046, 0.25, 0.9417], ["S", "4c", 0.19, 0.25, 0.3576], ["S", "4c", 0.2932, 0.25, 0.8368], ["S", "8d", 0.0762, 0.5339, 0.6739]], "relaxed_in": "r²SCAN", "starting_structure": "a measured one from the Crystallography Open Database"}, "values": {"band_gap_by_evGW₀_in_eV": 2.34, "least_direct_gap_by_evGW₀_in_eV": 2.34}, "notes_on_the_results": {"notes": ["evGW₀, by VASP on top of our DFT code's G₀W₀, on the structure that r²SCAN relaxed in our DFT code, without spin–orbit coupling or phonons. The levels in G are iterated, while the orbitals and the screening stay r²SCAN's. G₀W₀'s gap includes the effect of the self-energy's off-diagonal terms.", "Band gap by evGW₀: 2.34 eV, direct, at Γ.", "Between the two edge states r²SCAN gives a gap of 1.42 eV, one step of GW from it gives 2.12 and evGW₀ gives 2.34.", "One step keeps only the share Z of the correction, 0.77 at the top and 0.79 at the bottom.", "Convergence: the first step is our DFT code's, extrapolated in its k-mesh, and with that program's own correction for its incomplete basis, which VASP's cycles lack. The first step also has the self-energy's off-diagonal terms, which let the bands mix and change its gap by −0.11 eV. The cycles lack those too. What the cycles add to it is VASP's, on 2 k-points with the screening cut off at 100 eV. The numerical error is about ±0.26 eV, its largest part from the first step. That error's share from the basis isn't measured for this crystal, but is taken as 40% of G₀W₀'s correction for it, and at least 0.25 eV, with more for the cycles.", "The compact f levels of La converge very slowly with the basis in GW, so where they form a band edge, the gap rests on our DFT code's correction for that basis, and may be off by a few tenths of an eV. r²SCAN can mix the empty f levels of La with the d levels, which the off-diagonal terms can undo. The weights Z, the gaps between the same states and any remark on the bands' order are for the states before they mix.", "The self-energy's off-diagonal terms, which G₀W₀ usually leaves out, are included here. They change its band gap by −0.11 eV, and that figure may be off by an amount that isn't measured for this crystal."], "on_the_method": {"caveats": ["The compact f levels of La converge very slowly with the basis in GW, so where they form a band edge, the gap rests on our DFT code's correction for that basis, and may be off by a few tenths of an eV.", "The self-energy's off-diagonal terms, which G₀W₀ usually leaves out, are included here. They change its band gap by −0.11 eV, and that figure may be off by an amount that isn't measured for this crystal.", "The numerical error is about ±0.26 eV, its largest part from the first step. That error's share from the basis isn't measured for this crystal, but is taken as 40% of G₀W₀'s correction for it, and at least 0.25 eV, with more for the cycles."], "uncertainty_of_the_calculation": {"band gap": "0.26 eV"}}}, "run_times": {"this_calculation": ["Our DFT code, G₀W₀@r²SCAN quasiparticle energies with their ground state, 2 runs (32 atoms, 1,741 bands, 100 eV screening cutoff): 56 s (4 k-points) and 98 s (8 k-points) on 16 vCPUs (AMD EPYC).", "Our DFT code, G₀W₀@r²SCAN quasiparticle energies without the basis correction, with their ground state (32 atoms, 8 k-points, 1,741 bands, 100 eV screening cutoff): 4.7 min on 16 vCPUs (Intel Xeon).", "Our DFT code, G₀W₀@r²SCAN quasiparticle energies with the basis correction, with their ground state (32 atoms, 8 k-points, 1,082 bands, 101 eV screening cutoff): 4.6 min on 16 vCPUs (Intel Xeon).", "Our DFT code, G₀W₀@r²SCAN quasiparticle energies with the basis correction and off-diagonal terms, with their ground state (32 atoms, 8 k-points, 1,322 bands, 101 eV screening cutoff): 4.7 min on 16 vCPUs (Intel Xeon).", "Our DFT code, r²SCAN single point with band energies (32 atoms, 18 k-points, bands at 1 k-point): 21 s on 4 vCPUs (AMD EPYC)."]}}